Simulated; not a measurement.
{"material": "amorphous Ba₀.₇Ta₀.₃O₁.₄₅ on 4H-SiC", "family": "amorphous insulators on GaN and silicon carbide", "design": {"channel": "4H-SiC", "host": "Ba", "guest": "Ta", "share": 0.3, "nitrogen": 0}, "what": "one cell of amorphous Ba₀.₇Ta₀.₃O₁.₄₅", "formula": "Ba28Ta12O58", "method": "Quenched from the melt with the learned potential PET-MAD, which also gave the vibrations, and relaxed with its cell in r²SCAN (our DFT code). The gap with vibrations is from one snapshot, so its difference from the gap at rest is noisy. A gap is at Γ. It passes over one filled level for every 20 anions, and up to as many empty ones that are spread over fewer than ten atoms. Our DFT code is version 0.2.0, and VASP is version 6.6.1, in our patched build r10. PET-MAD gives forces in two ways, as the gradient of its energy and by a quicker direct prediction, which needn't agree with it. This cell was quenched with the gradient, and the glasses in the method's own check against measurements with the direct forces. The optical permittivity is from r²SCAN in VASP.", "check_against_measurements": {"summary": "Barriers for holes were compared with 18 photoemission values from three groups, mostly of simple oxides on GaN. A change of insulator within one group's values was 0.63 eV off, against 1.03 eV for predicting no change, but among the metal oxides alone it was hardly better than predicting no change. Barriers for electrons failed the same check (1.6 eV off, no better than no change), and oxynitrides, the interface's own dipole and the other properties are unchecked.", "properties": {"barrier for holes": {"bar": "missed, with an error in a change of 0.63 eV, where 0.5 was allowed and predicting no change gives 1.03", "least_change_taken_as_resolved": "0.65 eV"}}, "failed": {"barrier for electrons": "an error in a change of 1.63 eV, against a bar of 0.50 and 1.60 for predicting no change"}}, "known_limit": "Against 12 measured cases on GaN and SiC, ten of this method's conduction edges were within about 0.8 eV, as often high as low. MgO's was about 3 eV too low, and that of an oxide of Al and Ti 1.5 eV too high. So a change in the barrier for electrons between insulators was no better than predicting none.", "caveats": ["By our own rule, a cell is partly crystallised if its cations' strongest Bragg peak is over half a perfect crystal's. Glassy ones have 0.15 to 0.4 of it, and some lie between.", "The hybrid's gaps of these glasses can miss those of real films by about 2 eV either way. Silica's is 9.9 eV against a measured 8.9 (Afanas'ev and Stesmans, 2000), and MgO's barriers on GaN are 2.3 eV for holes and 0.1 for electrons, against a measured 1.2 and 2.8 (Supardan and colleagues, 2019)."], "quench_ps": 14.1, "partly_crystallised": false, "density_g_cm3": 5.517, "optical_permittivity_zz": 3.211, "gap_ev": {"r2scan": 3.171, "hse06": 4.084, "dielectric_dependent_pbe0": 5.316, "dielectric_dependent_pbe0_with_vibrations": 5.159}, "cations": {"Ba": {"anions_around": 5.75, "median_bond_angstrom": 2.704}, "Ta": {"anions_around": 4.5, "median_bond_angstrom": 1.87}}, "largest_force_left_ev_angstrom": 0.043, "structure_from_learned_potential": {"lattice_angstrom": [[12.832, 0.0, 0.0], [0.0, 12.832, 0.0], [0.0, 0.0, 12.832]], "sites_fractional": [["O", 0.5661, 0.3912, 0.9845], ["Ba", 0.3714, 0.2722, 0.0011], ["Ba", 0.2237, 0.6463, 0.0682], ["O", 0.1323, 0.2528, 0.4994], ["Ba", 0.1525, 0.8956, 0.2585], ["Ba", 0.0403, 0.8047, 0.7501], ["O", 0.0129, 0.4276, 0.9791], ["O", 0.2345, 0.8075, 0.7384], ["Ta", 0.9547, 0.8855, 0.9927], ["O", 0.3594, 0.6625, 0.6274], ["O", 0.7536, 0.4228, 0.4037], ["O", 0.8268, 0.647, 0.7512], ["O", 0.3531, 0.1027, 0.8918], ["O", 0.5189, 0.8381, 0.9294], ["Ta", 0.7195, 0.5517, 0.7393], ["Ba", 0.9385, 0.3456, 0.3714], ["O", 0.4019, 0.5988, 0.1376], ["O", 0.6746, 0.852, 0.6318], ["O", 0.6874, 0.0651, 0.1755], ["Ba", 0.8409, 0.8417, 0.4774], ["Ta", 0.4518, 0.1922, 0.2531], ["Ba", 0.9287, 0.576, 0.5761], ["O", 0.0202, 0.868, 0.5701], ["O", 0.3062, 0.5099, 0.7738], ["O", 0.5506, 0.0891, 0.3352], ["Ta", 0.2748, 0.6585, 0.7493], ["O", 0.7404, 0.4816, 0.6181], ["O", 0.5341, 0.3172, 0.7805], ["O", 0.7653, 0.2789, 0.7672], ["Ba", 0.8398, 0.1133, 0.881], ["O", 0.3661, 0.3021, 0.549], ["Ba", 0.01, 0.0703, 0.5277], ["O", 0.8154, 0.9254, 0.9849], ["Ba", 0.3348, 0.8815, 0.9229], ["O", 0.0562, 0.0664, 0.3388], ["O", 0.002, 0.9084, 0.1249], ["O", 0.1477, 0.6603, 0.2531], ["Ba", 0.8915, 0.0628, 0.2187], ["Ba", 0.5858, 0.0117, 0.0115], ["O", 0.975, 0.1968, 0.7425], ["Ta", 0.0348, 0.3053, 0.0522], ["Ba", 0.6888, 0.8047, 0.8534], ["Ba", 0.1622, 0.1145, 0.8414], ["O", 0.1311, 0.6228, 0.7157], ["Ba", 0.4464, 0.4733, 0.2751], ["Ta", 0.2449, 0.2374, 0.5902], ["O", 0.8712, 0.2607, 0.5485], ["Ba", 0.6964, 0.2654, 0.1527], ["O", 0.3546, 0.2986, 0.2101], ["O", 0.7249, 0.4623, 0.8579], ["Ba", 0.4535, 0.1419, 0.735], ["Ta", 0.6311, 0.9685, 0.2813], ["O", 0.2765, 0.8285, 0.1098], ["O", 0.5463, 0.5405, 0.4753], ["O", 0.7567, 0.6556, 0.4678], ["O", 0.9827, 0.7685, 0.3522], ["Ba", 0.4182, 0.7801, 0.236], ["Ba", 0.8732, 0.5781, 0.9785], ["O", 0.2749, 0.0973, 0.6078], ["Ta", 0.8865, 0.2959, 0.6861], ["O", 0.811, 0.2219, 0.3032], ["O", 0.705, 0.6718, 0.0043], ["Ta", 0.0104, 0.6424, 0.2906], ["O", 0.9237, 0.2125, 0.0404], ["Ba", 0.4469, 0.464, 0.6471], ["O", 0.4857, 0.1556, 0.1183], ["Ba", 0.5312, 0.7388, 0.545], ["Ba", 0.5118, 0.6179, 0.9698], ["Ta", 0.6405, 0.332, 0.8761], ["Ba", 0.4068, 0.999, 0.4597], ["Ba", 0.1854, 0.7577, 0.512], ["Ba", 0.7383, 0.7333, 0.1826], ["O", 0.9749, 0.7502, 0.9472], ["O", 0.5484, 0.2971, 0.2979], ["O", 0.5928, 0.6197, 0.7357], ["O", 0.5666, 0.0622, 0.5872], ["Ba", 0.6828, 0.2276, 0.4463], ["O", 0.0023, 0.5422, 0.3961], ["O", 0.6397, 0.5805, 0.2794], ["Ba", 0.1795, 0.2152, 0.3036], ["O", 0.6789, 0.0206, 0.7862], ["O", 0.2192, 0.2763, 0.727], ["O", 0.3036, 0.8418, 0.3978], ["O", 0.671, 0.2086, 0.9461], ["Ba", 0.1271, 0.4345, 0.8037], ["O", 0.9538, 0.4235, 0.6977], ["O", 0.3185, 0.6825, 0.8895], ["O", 0.0202, 0.9692, 0.8927], ["O", 0.5601, 0.8796, 0.3871], ["Ta", 0.6813, 0.9955, 0.6437], ["O", 0.3429, 0.1121, 0.3149], ["O", 0.7669, 0.9241, 0.3139], ["Ta", 0.6794, 0.5447, 0.4135], ["O", 0.0528, 0.3299, 0.1925], ["O", 0.9187, 0.62, 0.1796], ["O", 0.8007, 0.035, 0.574], ["O", 0.1566, 0.2526, 0.9905], ["O", 0.582, 0.8826, 0.174]]}, "structure_after_r2scan": {"lattice_angstrom": [[12.303, -0.035, -0.052], [-0.035, 13.363, 0.518], [-0.052, 0.518, 12.734]], "sites_fractional": [["O", 0.5771, 0.3779, 0.9819], ["Ba", 0.3699, 0.2813, 0.9834], ["Ba", 0.2275, 0.6682, 0.0666], ["O", 0.1017, 0.2606, 0.4933], ["Ba", 0.1986, 0.9416, 0.2524], ["Ba", 0.031, 0.7916, 0.7556], ["O", 0.9669, 0.4212, 0.9677], ["O", 0.2417, 0.793, 0.7261], ["Ta", 0.0027, 0.8841, 0.9971], ["O", 0.3594, 0.6436, 0.6324], ["O", 0.781, 0.4582, 0.4429], ["O", 0.8435, 0.6587, 0.777], ["O", 0.3494, 0.1103, 0.9097], ["O", 0.517, 0.9282, 0.8891], ["Ta", 0.717, 0.5893, 0.7481], ["Ba", 0.925, 0.343, 0.3633], ["O", 0.3958, 0.5862, 0.1432], ["O", 0.6862, 0.8404, 0.6443], ["O", 0.6759, 0.0391, 0.1743], ["Ba", 0.8425, 0.8293, 0.4834], ["Ta", 0.4441, 0.19, 0.2469], ["Ba", 0.9231, 0.5582, 0.5505], ["O", 0.0229, 0.8743, 0.5772], ["O", 0.3117, 0.5074, 0.8047], ["O", 0.5421, 0.0811, 0.3276], ["Ta", 0.2823, 0.6491, 0.7601], ["O", 0.712, 0.5705, 0.6068], ["O", 0.5174, 0.3193, 0.7783], ["O", 0.7614, 0.29, 0.7574], ["Ba", 0.8275, 0.0985, 0.8789], ["O", 0.3403, 0.3099, 0.4879], ["Ba", 0.0087, 0.0666, 0.5294], ["O", 0.8593, 0.9107, 0.9607], ["Ba", 0.3185, 0.8817, 0.8869], ["O", 0.0672, 0.0665, 0.3373], ["O", 0.0308, 0.9262, 0.1284], ["O", 0.1748, 0.6813, 0.2687], ["Ba", 0.8984, 0.0595, 0.2202], ["Ba", 0.4863, 0.9831, 0.0679], ["O", 0.9713, 0.1845, 0.7421], ["Ta", 0.01, 0.3018, 0.0377], ["Ba", 0.6828, 0.8292, 0.8588], ["Ba", 0.1705, 0.1301, 0.8259], ["O", 0.1307, 0.6189, 0.7386], ["Ba", 0.4336, 0.4511, 0.2883], ["Ta", 0.2308, 0.251, 0.57], ["O", 0.856, 0.2483, 0.5437], ["Ba", 0.6899, 0.2381, 0.1308], ["O", 0.3444, 0.2947, 0.1999], ["O", 0.7105, 0.4688, 0.8344], ["Ba", 0.5161, 0.1038, 0.7874], ["Ta", 0.6379, 0.9613, 0.3018], ["O", 0.3186, 0.8417, 0.1038], ["O", 0.5251, 0.5297, 0.4735], ["O", 0.7097, 0.6828, 0.4184], ["O", 0.9921, 0.7114, 0.4142], ["Ba", 0.3985, 0.7403, 0.2637], ["Ba", 0.8809, 0.6002, 0.9941], ["O", 0.249, 0.1147, 0.6065], ["Ta", 0.8867, 0.2851, 0.6754], ["O", 0.8031, 0.2127, 0.297], ["O", 0.6997, 0.6769, 0.0158], ["Ta", 0.0353, 0.6374, 0.3049], ["O", 0.9044, 0.2013, 0.035], ["Ba", 0.4117, 0.4465, 0.6421], ["O", 0.4865, 0.1678, 0.113], ["Ba", 0.5415, 0.7322, 0.5604], ["Ba", 0.5195, 0.5816, 0.981], ["Ta", 0.638, 0.3319, 0.8605], ["Ba", 0.3982, 0.0114, 0.474], ["Ba", 0.1852, 0.7675, 0.522], ["Ba", 0.732, 0.7284, 0.2026], ["O", 0.0307, 0.7493, 0.9799], ["O", 0.5438, 0.2851, 0.2961], ["O", 0.5944, 0.6606, 0.7722], ["O", 0.5563, 0.0677, 0.5922], ["Ba", 0.6718, 0.2072, 0.4437], ["O", 0.0367, 0.5128, 0.3771], ["O", 0.6334, 0.548, 0.2769], ["Ba", 0.1725, 0.229, 0.3017], ["O", 0.7119, 0.0148, 0.7423], ["O", 0.2305, 0.3123, 0.6961], ["O", 0.3205, 0.8517, 0.4072], ["O", 0.6565, 0.2003, 0.921], ["Ba", 0.1177, 0.4325, 0.8058], ["O", 0.9619, 0.4058, 0.6701], ["O", 0.3406, 0.6871, 0.8917], ["O", 0.0854, 0.953, 0.8924], ["O", 0.6113, 0.9229, 0.4572], ["Ta", 0.6778, 0.9803, 0.6043], ["O", 0.3267, 0.1027, 0.2976], ["O", 0.781, 0.9093, 0.3095], ["Ta", 0.666, 0.5491, 0.4178], ["O", 0.0353, 0.3219, 0.1768], ["O", 0.9343, 0.6427, 0.1944], ["O", 0.7959, 0.0264, 0.526], ["O", 0.1373, 0.2705, 0.9671], ["O", 0.5629, 0.861, 0.2388]]}, "run_times": ["r²SCAN and HSE06 on the channel's crystal in our DFT code (8 atoms): 8 s on 16 vCPUs (Intel Xeon).", "melt and quench of the insulator on the channel with PET-MAD, 10 runs (263 atoms): 556 to 2,105 s each on 16 vCPUs (AMD EPYC, Intel Xeon).", "r²SCAN relaxation of the stack in our DFT code, 10 runs (359 atoms): 225 to 705 s each on 16 vCPUs (Intel Xeon).", "melt, quench and vibrations of the glass with PET-MAD, on its energy's gradient, 6 runs (98 atoms): 1,800 to 1,839 s each on 4 vCPUs (Intel Xeon).", "r²SCAN relaxation of the glass in our DFT code, 6 runs (98 atoms): 556 to 1,153 s each on 16 vCPUs (AMD EPYC, Intel Xeon).", "levels of the glass in our DFT code, once with HSE06 and twice with dielectric-dependent PBE0, 6 runs (98 atoms): 364 to 1,036 s each on 16 vCPUs (AMD EPYC, Intel Xeon)."]}